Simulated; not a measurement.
{"formula": "Nd4PmTm3Se8", "space_group": "R-3m", "property": "vacancy", "of": {"defect": "Se vacancy", "site": ["Se", "18h", 0.1625, 0.8375, 0.0886], "charge": 0}, "method": {"name": "r²SCAN+rVV10 supercell, relaxed in a fixed cell", "program": "our DFT code", "known_error": "In 25 pure metals the vacancy's energy was 0.3 eV from the measured one on average and up to 1.1 eV off; no alloy or metallic compound was checked, and of magnetic compounds only two oxides, whose O vacancies were 0.3 and 0.9 eV too high."}, "notes": ["It is in a supercell of 64 atoms that repeats every 11.6 Å.", "Its cell was run without spin, so no moment was looked for.", "In the compound the chemical potential of Se is at most its element's, and wherever it is lower, the vacancy costs less by as much.", "An element's sites are numbered in the order in which the structure lists them.", "The remaining notes are on the crystal's structure and ground state.", "Nd, Pm and Tm are calculated as trivalent, with their 4f electrons held in the core, so those moments and levels are left out. Their PAW files are pslibrary's, regenerated with an added f projector that was set by agreement with VASP.", "Tm is really divalent in salts such as its diiodide, but is held trivalent here. This crystal's salt-forming anions can't take three electrons from each Tm, so it may really hold Tm²⁺, with another gap, volume and energy, or lie above a mixture that does."], "values": {"formation_energy_with_its_atom_put_in_its_element_eV": 4.44, "the_same_with_no_atom_moved_eV": 4.48, "element_as": "trigonal Se (space group P3_121)", "change_of_net_moment_without_4f_moments_muB": null}, "structure": {"cell": {"a": 8.164, "c": 20.502}, "sites": [["Nd", "3a", 0, 0, 0], ["Nd", "9e", 0.5, 0, 0], ["Pm", "3b", 0, 0, 0.5], ["Tm", "9d", 0.5, 0, 0.5], ["Se", "6c", 0, 0, 0.2429], ["Se", "18h", 0.1625, 0.8375, 0.0886]], "relaxed_in": "r²SCAN+rVV10", "starting_structure": "a calculated one from the Alexandria database"}, "ground_state": {"method": "r²SCAN+rVV10", "program": "our DFT code", "energy_above_hull_meV_per_atom": 7, "magnetic_order_without_4f_moments": "none"}, "notes_on_the_results": {"notes": ["Of the sites that DFT relaxed, the cheapest is Se2.", "Relaxing moves the nearest atoms: 2 Tm by under 0.01 Å; 1 Pm by 0.14 Å inwards; 3 Nd by 0.01 to 0.12 Å inwards.", "A learned potential (PET-OMat) gave DFT its first guesses, and found no other low minimum by pushing the atoms around this vacancy. Also relaxed: Se1, 0.13 eV higher (its largest move is Nd's 0.05 Å).", "The 4f electrons of Nd, Pm and Tm are held in the core, so their moments are left out, and their number can't change beside a vacancy."]}, "run_times": {"this_property": ["The learned potential PET-OMat, relaxations of a supercell with a vacancy (63 atoms, 2 defect positions): 27 s on 16 vCPUs (Intel Xeon).", "Our DFT code, r²SCAN+rVV10 relaxation in a fixed cell, 3 runs (3×3×3 k-mesh): from 53 s (63 atoms, 5 steps) to 2.1 min (64 atoms, 4 steps) on 16 vCPUs (AMD EPYC), summing to 4.9 min.", "Our DFT code, r²SCAN+rVV10 single point, 5 runs: from 15 s (16 atoms, 432 k-points) to 3.1 min (63 atoms, 108 k-points) on 16 vCPUs (AMD EPYC), summing to 6.6 min.", "Our DFT code, r²SCAN+rVV10 single point (16 atoms, 108 k-points): 26 s on 4 vCPUs (Intel Xeon).", "Together these used 3.2 vCPU-hours.", "Its runs, timed or not, include those on the perfect crystal, but not any shared ones behind its element's energy."]}}